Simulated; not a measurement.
{"formula": "SrPdGe", "space_group": "P2_1/c", "property": "orbital make-up of the electronic states", "method": {"name": "r²SCAN, with Löwdin's projections of the states", "program": "our DFT code", "known_error": "In our tests on 61 crystals, our DFT code and VASP agreed within 0.05 eV on a centre and 1 point on a share nine times in ten, but another choice of orbitals often changes a share by 10 to 60% of itself, and typically moves a centre by 0.1 eV, or by 0.3 for an early metal's d and 0.7 for a metal's p."}, "notes": ["Our DFT code projects the states on free atoms' orbitals, made orthogonal by Löwdin's method, and our own script averages over energy, so counts and shares are approximate.", "A shell's centre is the mean energy of the middle 80% of its filled states, over all its element's atoms, and its marks are the means around their 10% and 90% points. Its count includes its share of the bonds, so a formally empty shell has one too.", "Energies are from the Fermi level, and states are counted down to −12 eV, or −17 for Ge 4s and Ge 4p. A shell may have gaps between its marks, so its centre is a mean and needn't be a level. Weight in a distant band can pull a mark far out, and the centre too.", "Densities of states are of both spins, and are converged to about 5%, except beside narrow peaks and in dips. Those at the Fermi level are averaged over about 0.1 eV, so beside a steep edge they take in its tail.", "The rest of the states lies in shells that aren't named, such as most elements' outer s, or in no orbital, as between the atoms. Most metals' empty p shells aren't projected on, so their neighbours' counts and shares take in part of that weight.", "The empty d shell of Sr is projected on for the shares, and not for the counts.", "The d shell of Sr is wide enough to take in part of the neighbours' states, so its weight at the Fermi level can be too high."], "structure": {"cell": {"a": 6.361, "b": 6.325, "c": 7.971, "beta": 118.21}, "sites": [["Sr", "4e", 0.1996, 0.1396, 0.3845], ["Pd", "4e", 0.3898, 0.6008, 0.316], ["Ge", "4e", 0.2558, 0.6377, 0.561]], "relaxed_in": "r²SCAN", "starting_structure": "a calculated one from the Alexandria database"}, "values": {"filled_shells": {"Pd 4d": {"electrons_per_atom": 9.4, "centre_eV": -3.48, "lower_mark_eV": -4.6, "upper_mark_eV": -2.3}, "Ge 4s": {"electrons_per_atom": 1.6, "centre_eV": -8.6, "lower_mark_eV": -9.6, "upper_mark_eV": -3.6}, "Ge 4p": {"electrons_per_atom": 3.3, "centre_eV": -2.51, "lower_mark_eV": -4.7, "upper_mark_eV": -0.6}}, "states_at_the_fermi_level_per_eV_per_atom": 0.25, "mean_states_per_eV_per_atom_in_ranges_from_the_fermi_level": {"−1.5 to 0 eV": 0.46, "−0.3 to 0 eV": 0.25, "0 to 0.3 eV": 0.29, "0 to 1.5 eV": 0.45}, "shares_at_the_fermi_level_percent": {"Ge 4p": 41, "Sr 4d": 26, "Pd 4d": 18, "Ge 4s": 3, "the rest": 10}, "states_at_the_fermi_level_per_eV_per_atom_of_its_element": {"Sr 4d": 0.2, "Pd 4d": 0.14, "Ge 4s": 0.026, "Ge 4p": 0.31}}, "ground_state": {"method": "r²SCAN", "program": "our DFT code", "energy_above_hull_meV_per_atom": 0, "magnetic_order": "none"}, "notes_on_the_results": {"notes": ["Within 1.5 eV of the Fermi level the density of states, per eV and atom and averaged over about 0.1 eV, is highest (0.71) at −1.15 eV. Within 1.5 eV of the Fermi level it is lowest (0.24) at −0.05 eV."]}, "run_times": {"this_property": ["Our DFT code, r²SCAN single point with density of states, 2 runs (12 atoms, 180 k-points, 1,210-point k-mesh for the density of states): 58 to 69 s each on 16 vCPUs (AMD EPYC).", "Of these, the runs added for the analysis of the shells (methods run: r²SCAN) used 18 vCPU-minutes.", "Of these, the runs added for the analysis of the Fermi level (methods run: r²SCAN) used 15 vCPU-minutes.", "A calculation may also rest on runs that weren't added for it."]}}